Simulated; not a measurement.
{"formula": "BaFeGe2", "space_group": "C2/m", "property": "altermagnetism and spin splitting", "method": {"name": "r²SCAN", "program": "dft", "known_error": "Its classing of a given order agreed with a second analysis for all 137 antiferromagnets in our tests, so it is as sure as the calculated order and structure."}, "notes": ["These values belong to the calculated collinear order, which may well not be the real one, and another order would have others.", "The remaining notes are on the crystal's structure and ground state.", "r²SCAN puts the magnetic metals Cr, Fe and Co too low in energy beside many of their compounds, so one that has been made can seem unstable, most of all where that element is among its competing phases.", "r²SCAN can give a metal moments that are too large, or that the real one lacks, and can choose the wrong order."], "caution": "The crystal's structure or ground state is in some doubt; see the notes after the results.", "structure": {"cell": {"a": 17.417, "b": 4.825, "c": 4.418, "beta": 90.43}, "sites": [["Ba", "4i", 0.1025, 0, 0.2448], ["Fe", "4i", 0.3119, 0, 0.2738], ["Ge", "4i", 0.2488, 0, 0.7695], ["Ge", "4i", 0.4564, 0, 0.2577]], "relaxed_in": "r²SCAN", "starting_structure": "a guess, made by putting other elements into a known structure and scaling its cell"}, "values": {"is_altermagnet": false, "largest_spin_moment_within_a_sphere_μB": 2.9}, "ground_state": {"method": "r²SCAN", "program": "dft", "energy_above_hull_meV_per_atom": 190, "magnetic_order": "antiferromagnetic"}, "notes_on_the_results": {"notes": ["In the calculated order, spins are parallel out to 3.81 Å, and opposed in all of the Fe–Fe pairs at 4.03 Å and in all at 4.42 Å. The real crystal's pattern can be another.", "It isn't an altermagnet, since a translation takes one spin's atoms to the other's, which makes the two spins' bands the same at every k-point. None of the orders that were searched is one.", "The remaining notes are on the crystal's structure and ground state.", "The crystal's relaxation began in space group Cmcm with 8 atoms in the primitive cell, and didn't keep that symmetry.", "Against the structure on which the magnetic orders were first compared, the lowest one's relaxation strains the crystal by up to 2.2% and shifts atoms by up to 0.12 Å."]}}